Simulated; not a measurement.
{"property": "hyperfine couplings of a paramagnetic defect, as ESR and ENDOR would see them", "host": "β-Si₃N₄", "formula": "Si3N4", "defect": "As on a site of Si", "symbol": "As_Si", "charge": -2, "spin_S": "1/2", "method": "Every coupling is calculated by DFT, and not measured, in the plane-wave PAW program VASP 6.6.1 (a patched build), with the tensors as in Szász, Hornos, Marsman and Gali (Phys. Rev. B 88, 075202). Each is under its method's name: the screened hybrid HSE06; DD-PBE0, an unscreened hybrid with a share of 1/ε∞ = 0.248 of exact exchange (with ε∞ from r²SCAN in our DFT code); the meta-GGA r²SCAN; or the GGA PBEsol. With less exact exchange a trapped carrier tends to spread further. The cell has 168 sites, on r²SCAN's lattice from our DFT code, with the Γ point alone, a cutoff of 400 eV and the PAW files As_GW, N and Si_GW. The starting structure and the spin came from an earlier search over sites, shapes and spins, in r²SCAN and HSE06 in our DFT code. HSE06 relaxed it at that spin, aiming at forces under 0.05 eV/Å. Each method was then made self-consistent at that one structure and spin, from HSE06's orbitals. The contact term includes VASP's perturbative term for the core's polarisation at N, which VASP finds with a GGA's potential in every method. It leaves out the frozen core's polarisation at As and Si. The calculation is scalar-relativistic, with no spin–orbit coupling, and so has no g shift and no orbital term. It has no vibrations either. Nuclear spins, moments and abundances are from EasySpin's table, after Stone (IAEA INDC(NDS)-0658 and 0650).", "lab_check": "For nuclei other than transition-metal guests' own, the method passed its check against 73 measured couplings of 45 centres: HSE06's median error in a coupling's size was 7%, with 65 within 30%. DD-PBE0's was 7%, r²SCAN's 10% and PBEsol's 19%. HSE06's median error in 16 measured quadrupole couplings' sizes was 8%, and 58 of 71 centres had the point group of their source's model. Signs weren't checked, and many of the measured values were read from abstracts or from others' tables. Another 8 measured centres have no finished calculation.", "known_error": "In tests in HSE06 on a few centres, the largest coupling of the atom with the most spin changed by up to 7% in a cell twice as large (5 centres, in SiC, AlN, Si₃N₄ and HfO₂), by up to 3% with a higher cutoff and finer grids (9 centres), and by under 1% when relaxed further (10). In the first two of those tests, weaker couplings changed by up to 11% and 6%. All of those were at the Γ point. For five more centres in smaller cells of InGaZnO₄, In₂O₃ and ZnO, three of them at a mean-value point, the higher cutoff and finer grids changed none by over 4%. In narrower gaps the spin reaches further, and the errors are larger: for Se⁺ in Si, in PBEsol, 512 sites on a mesh changed the nearest Si's coupling by about 20%, and a weaker one by over a factor of two. Each PAW file was tested on a few small radicals or free ions, against all-electron X2C in PySCF in the same functional, with the coupling's operator by our own code. Each isotope below has VASP's error in a for the worst test with s-like spin, and for the worst with pure p or d spin, whose a comes from polarisation alone, where there was such a test. Those errors are percentages of the all-electron HSE06 value, and a positive one lies on the side away from zero. With p or d spin, much of r²SCAN's and PBEsol's difference from HSE06 in a is this error in the core's treatment, so b and the atoms' spins compare the functionals more fairly. The field gradients weren't tested in that way. Quadrupole couplings of B, Zn, Ga, Ge and In may be somewhat off. Searching 47 defects again, with three times the random moves, found a state that was over 0.1 eV lower at 5 of their 154 stable charges (3%), all in oxides.", "definitions": "Couplings are for H = S·A·I, with the state's whole spin S, and include the sign of the isotope's magnetic moment. The isotropic part a is the contact term. The axial part b is half of the dipolar principal value of largest size, so an axial tensor has a + 2b along its axis and a − b across it. At g = 2, 28.0 MHz splits a line by 1 mT. Vzz is the electric field gradient's principal value of largest size, and η is |Vxx − Vyy|/|Vzz|. In the methods other than HSE06, b and Vzz are from the principal values whose axes lie nearest to HSE06's. An atom's spin is the net spin, in electrons, of all the space that is nearer to it than to any other atom, so a vacancy's is shared among its neighbours. The parts by angular momentum are those within its PAW sphere, which misses much of a diffuse orbital and can take in some of a neighbour's. Places are in Å from the defect's middle. They and the axes are in the Cartesian frame of the primitive cell below. A small v is a vacancy.", "notes": ["In the search this charge was never the lowest, at any Fermi level in the gap, so it would be seen only out of equilibrium, as after light or irradiation."], "structure_in_HSE06": {"in_words": "One As lies between the sites, with 2 N at 1.88 to 1.91 Å. A 4-fold site of Si is empty, 1.75 Å from the As.", "atoms_as_element_x_y_z_spin": ["As -0.70 -0.51 -0.12 0.57", "N -0.29 0.89 -1.37 0.05", "N 2.40 1.23 0.11 0.00", "N 0.96 -1.35 0.09 0.03", "N -0.21 1.08 1.69 0.13"]}, "spin_on_all_atoms_by_element": {"HSE06": {"As": 0.57, "N": 0.34, "Si": 0.09}, "DD-PBE0": {"As": 0.57, "N": 0.34, "Si": 0.09}, "r²SCAN": {"As": 0.55, "N": 0.35, "Si": 0.09}, "PBEsol": {"As": 0.52, "N": 0.37, "Si": 0.12}}, "isotopes": {"⁷⁵As": {"I": "3/2", "γ/2π_MHz/T": 7.315, "Q_barn": 0.314, "natural_abundance_percent": 100.0, "tests_on_radicals": {"with s-like spin": {"all_electron_a_in_HSE06_MHz": 1127, "VASP's_error_percent": {"HSE06": 2, "r²SCAN": -3, "PBEsol": 3}}, "with pure p spin": {"all_electron_a_in_HSE06_MHz": -25.0, "VASP's_error_percent": {"HSE06": 43, "r²SCAN": 218, "PBEsol": -30}}, "VASP's_error_in_b_in_HSE06_percent": 1}}, "¹⁴N": {"I": "1", "γ/2π_MHz/T": 3.078, "Q_barn": 0.02044, "natural_abundance_percent": 99.632, "tests_on_radicals": {"with s-like spin": {"all_electron_a_in_HSE06_MHz": 127, "VASP's_error_percent": {"HSE06": 2, "r²SCAN": 13, "PBEsol": 5}}, "with pure p spin": {"all_electron_a_in_HSE06_MHz": 26.2, "VASP's_error_percent": {"HSE06": 6, "r²SCAN": 67, "PBEsol": 22}}, "VASP's_error_in_b_in_HSE06_percent": 3}}, "²⁹Si": {"I": "1/2", "γ/2π_MHz/T": -8.465, "natural_abundance_percent": 4.6832, "tests_on_radicals": {"with s-like spin": {"all_electron_a_in_HSE06_MHz": -416, "VASP's_error_percent": {"HSE06": 1, "r²SCAN": -5, "PBEsol": 2}}, "with pure p spin": {"all_electron_a_in_HSE06_MHz": -145, "VASP's_error_percent": {"HSE06": 3, "r²SCAN": -15, "PBEsol": 8}}, "VASP's_error_in_b_in_HSE06_percent": -1}}}, "about_the_shells": "No symmetry was imposed on the runs. The approximate point group has those of the crystal's operations that keep the nearby atoms within 0.07 Å (0.2 Å in a flexible network, if its bonds match), and the main spins and their couplings within 15%, in HSE06 or on a mesh if one was run. Spins and tensors are averaged over it, since the supercell and its k-point often have less symmetry than the defect. Where they split like nuclei by more than that, the group found is too low. A shell is the nuclei of one element that lie about as far from the defect's middle and whose principal values match within about 5% of the largest, by symmetry or by chance. Its values are their mean, and its place, neighbours and axis are those of one of them. Only the defect's own atoms, those with the most spin and the most strongly coupled are given, and none that lies nearly as close to the defect's image in the next cell. The values are for one frozen structure, whose spin can be gathered on fewer atoms than ESR finds. A real centre that hops or tunnels between like distortions shows their average, and one on another of the host's sites may differ.", "approximate_point_group": "C1", "shells": [{"nucleus": "⁷⁵As", "count": 1, "role": "the defect's own and the one with the most spin in HSE06", "place_Å": "-0.70 -0.51 -0.12", "neighbours": "2 N at 1.88 to 1.91 Å", "spin_on_each_atom": {"HSE06": 0.567, "DD-PBE0": 0.566, "r²SCAN": 0.553, "PBEsol": 0.516}, "spin_in_its_sphere_in_HSE06": {"s": 0.012, "p": 0.332, "d": 0.007}, "isotropic_a_MHz": {"HSE06": 126, "DD-PBE0": 114, "r²SCAN": 142, "PBEsol": 60.1}, "axial_b_MHz": {"HSE06": 248, "DD-PBE0": 248, "r²SCAN": 246, "PBEsol": 223}, "principal_values_in_HSE06_MHz": [621, -130, -114], "axis_of_b_in_HSE06": "0.05 0.52 0.85", "quadrupole_coupling_eQVzz/h_MHz": {"HSE06": 176, "DD-PBE0": 176, "r²SCAN": 175, "PBEsol": 160}, "η_in_HSE06": 0.96}, {"nucleus": "¹⁴N", "count": 1, "place_Å": "-0.21 1.08 1.69", "from_the_nearest_atom_with_the_most_spin_Å": 2.46, "neighbours": "2 Si at 1.64 Å", "spin_on_each_atom": {"HSE06": 0.132, "DD-PBE0": 0.132, "r²SCAN": 0.135, "PBEsol": 0.13}, "spin_in_its_sphere_in_HSE06": {"s": 0.015, "p": 0.078}, "isotropic_a_MHz": {"HSE06": 43.7, "DD-PBE0": 43.6, "r²SCAN": 47.2, "PBEsol": 38.6}, "core's_part_of_a_in_HSE06_MHz": -5.16, "axial_b_MHz": {"HSE06": 5.91, "DD-PBE0": 5.92, "r²SCAN": 6.18, "PBEsol": 5.52}, "principal_values_in_HSE06_MHz": [55.5, 37.8, 37.7], "axis_of_b_in_HSE06": "0.19 0.78 0.59", "quadrupole_coupling_eQVzz/h_MHz": {"HSE06": -1.49, "DD-PBE0": -1.49, "r²SCAN": -1.47, "PBEsol": -1.42}, "η_in_HSE06": 0.46}, {"nucleus": "²⁹Si", "count": 1, "place_Å": "0.96 -2.19 1.58", "from_the_nearest_atom_with_the_most_spin_Å": 2.91, "neighbours": "4 N at 1.70 to 1.76 Å", "spin_on_each_atom": {"HSE06": 0.013, "DD-PBE0": 0.013, "r²SCAN": 0.013, "PBEsol": 0.015}, "spin_in_its_sphere_in_HSE06": {"s": 0.002, "p": 0.003, "d": 0.003}, "isotropic_a_MHz": {"HSE06": -18.0, "DD-PBE0": -18.0, "r²SCAN": -20.2, "PBEsol": -21.3}, "axial_b_MHz": {"HSE06": -1.19, "DD-PBE0": -1.19, "r²SCAN": -1.32, "PBEsol": -1.29}, "principal_values_in_HSE06_MHz": [-20.4, -17.2, -16.5], "axis_of_b_in_HSE06": "0.55 0.67 -0.50"}, {"nucleus": "²⁹Si", "count": 1, "place_Å": "0.68 0.49 -2.72", "from_the_nearest_atom_with_the_most_spin_Å": 3.11, "neighbours": "4 N at 1.71 to 1.77 Å", "spin_on_each_atom": {"HSE06": 0.004, "DD-PBE0": 0.004, "r²SCAN": 0.004, "PBEsol": 0.005}, "spin_in_its_sphere_in_HSE06": {"s": 0.002, "p": 0.001}, "isotropic_a_MHz": {"HSE06": -16.2, "DD-PBE0": -16.2, "r²SCAN": -16.6, "PBEsol": -18.3}, "axial_b_MHz": {"HSE06": -1.04, "DD-PBE0": -1.04, "r²SCAN": -1.06, "PBEsol": -1.05}, "principal_values_in_HSE06_MHz": [-18.3, -15.3, -15.0], "axis_of_b_in_HSE06": "0.75 0.43 -0.50"}, {"nucleus": "²⁹Si", "count": 1, "place_Å": "0.96 -2.24 -1.35", "from_the_nearest_atom_with_the_most_spin_Å": 2.7, "neighbours": "4 N at 1.70 to 1.75 Å", "spin_on_each_atom": {"HSE06": 0.033, "DD-PBE0": 0.033, "r²SCAN": 0.032, "PBEsol": 0.036}, "spin_in_its_sphere_in_HSE06": {"s": 0.001, "p": 0.002, "d": 0.008}, "isotropic_a_MHz": {"HSE06": -13.7, "DD-PBE0": -13.7, "r²SCAN": -13.0, "PBEsol": -16.2}, "axial_b_MHz": {"HSE06": -1.38, "DD-PBE0": -1.38, "r²SCAN": -1.44, "PBEsol": -1.69}, "principal_values_in_HSE06_MHz": [-16.5, -12.7, -11.9], "axis_of_b_in_HSE06": "0.75 -0.38 0.54"}, {"nucleus": "¹⁴N", "count": 1, "place_Å": "-0.44 -3.30 -1.35", "from_the_nearest_atom_with_the_most_spin_Å": 3.06, "neighbours": "3 Si at 1.72 to 1.75 Å", "spin_on_each_atom": {"HSE06": 0.048, "DD-PBE0": 0.048, "r²SCAN": 0.049, "PBEsol": 0.049}, "spin_in_its_sphere_in_HSE06": {"s": 0.002, "p": 0.021}, "isotropic_a_MHz": {"HSE06": 5.79, "DD-PBE0": 5.8, "r²SCAN": 7.06, "PBEsol": 5.15}, "core's_part_of_a_in_HSE06_MHz": -1.66, "axial_b_MHz": {"HSE06": 1.86, "DD-PBE0": 1.86, "r²SCAN": 2.03, "PBEsol": 1.84}, "principal_values_in_HSE06_MHz": [9.5, 3.96, 3.9], "axis_of_b_in_HSE06": "-0.32 0.94 0.12", "quadrupole_coupling_eQVzz/h_MHz": {"HSE06": -2.42, "DD-PBE0": -2.43, "r²SCAN": -2.39, "PBEsol": -2.24}, "η_in_HSE06": 0.17}, {"nucleus": "²⁹Si", "count": 1, "place_Å": "0.67 0.54 2.97", "from_the_nearest_atom_with_the_most_spin_Å": 3.54, "neighbours": "4 N at 1.64 to 1.78 Å", "spin_on_each_atom": {"HSE06": 0.014, "DD-PBE0": 0.014, "r²SCAN": 0.015, "PBEsol": 0.016}, "spin_in_its_sphere_in_HSE06": {"p": 0.004, "d": 0.005}, "isotropic_a_MHz": {"HSE06": 3.91, "DD-PBE0": 3.9, "r²SCAN": 3.55, "PBEsol": 2.42}, "axial_b_MHz": {"HSE06": -1.82, "DD-PBE0": -1.82, "r²SCAN": -1.98, "PBEsol": -2.02}, "principal_values_in_HSE06_MHz": [6.21, 5.25, 0.27], "axis_of_b_in_HSE06": "-0.21 0.97 0.10"}, {"nucleus": "¹⁴N", "count": 1, "place_Å": "-0.29 0.89 -1.37", "from_the_nearest_atom_with_the_most_spin_Å": 1.91, "neighbours": "2 Si at 1.71 Å and 1 As at 1.91 Å", "spin_on_each_atom": {"HSE06": 0.048, "DD-PBE0": 0.049, "r²SCAN": 0.052, "PBEsol": 0.052}, "spin_in_its_sphere_in_HSE06": {"s": 0.001, "p": 0.022}, "isotropic_a_MHz": {"HSE06": 0.97, "DD-PBE0": 0.99, "r²SCAN": 3.71, "PBEsol": 0.5}, "core's_part_of_a_in_HSE06_MHz": -1.89, "axial_b_MHz": {"HSE06": 2.44, "DD-PBE0": 2.45, "r²SCAN": 2.65, "PBEsol": 2.36}, "principal_values_in_HSE06_MHz": [5.85, -1.71, -1.22], "axis_of_b_in_HSE06": "0.46 0.82 0.35", "quadrupole_coupling_eQVzz/h_MHz": {"HSE06": -3.01, "DD-PBE0": -3.02, "r²SCAN": -2.97, "PBEsol": -2.76}, "η_in_HSE06": 0.63}], "agreement_between_methods": {"about": "Each is against HSE06. The overlap is 1 − Σ|s − s′|/Σ(|s| + |s′|) over all atoms, and is 1 where their spins are the same. The counts and the mean are over the shells above that have a principal value of 5 MHz or more in HSE06, and the mean is of the changes' sizes, in the principal value whose axis lies nearest to that of HSE06's largest. DD-PBE0 has nearly HSE06's share of exact exchange in this host, so their agreement is little test.", "DD-PBE0": {"overlap_of_the_atoms'_spins": 1.0, "shells_with_the_same_sign_of_a": "8 of 8", "same_strongest_shell": true, "mean_change_in_the_largest_principal_value_percent": 0}, "r²SCAN": {"overlap_of_the_atoms'_spins": 0.98, "shells_with_the_same_sign_of_a": "8 of 8", "same_strongest_shell": true, "mean_change_in_the_largest_principal_value_percent": 13}, "PBEsol": {"overlap_of_the_atoms'_spins": 0.95, "shells_with_the_same_sign_of_a": "8 of 8", "same_strongest_shell": true, "mean_change_in_the_largest_principal_value_percent": 14}}, "host_crystal": {"space_group": "P6_3/m", "primitive_cell_Å": ["0.0000 0.0000 -2.9061", "3.8027 -6.5865 0.0000", "-7.6055 0.0000 0.0000"], "supercell_matrix": [[0, 2, 1], [0, 1, -1], [-4, -1, 0]], "nearest_image_Å": 13.2}, "run_times": ["a rough start in PBEsol or PBEsol+U, an HSE06 relaxation, and the couplings in HSE06 and then in the three other methods, in VASP (168 atoms): 4,297 s on 16 vCPUs (AMD EPYC)."]}